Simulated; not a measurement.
{"formula": "C7H5NO3S", "space_group": "P2_1/c", "property": "effective masses", "method": {"name": "r²SCAN+rVV10 without spin–orbit coupling or phonons, as the bare bands' conductivity masses, averaged over each edge's carriers at 300 K", "program": "The DFT code and BoltzTraP2 26.3.1"}, "notes": ["A carrier's mass is the harmonic mean over directions.", "The distance to the next band is the least at one k-point, among the states within 0.1 eV of the edge.", "Values are capped at 50 mₑ. A heavier mass is only rough, and the interpolation's noise can make it far too light.", "Coordinates of k are in the reciprocal axes of the conventional cell.", "The remaining notes are on the crystal's structure and ground state.", "In a crystal of molecules, the gap in r²SCAN+rVV10 was typically 35 to 45% narrower than by G₀W₀ in our tests."], "values": {"electron_mass_mₑ": 13, "electron_masses_by_direction_mₑ": {"along a": 5.4, "along b": 26, "normal to the ab plane": "over 50"}, "electron_density_of_states_mass_mₑ": 14, "effective_density_of_conduction_states_at_300_K_per_cm3": 1.3e+21, "conduction_bottom_at": "near k = (0.5, 0.33, 0)", "distance_to_the_next_conduction_band_eV": 0.0, "hole_mass_mₑ": 4.5, "hole_masses_by_direction_mₑ": {"along b": 2.2, "at 3° from [10−1]": 7.6, "at 15° from [101]": 14}, "hole_density_of_states_mass_mₑ": 4.4, "effective_density_of_valence_states_at_300_K_per_cm3": 2.3e+20, "valence_top_at": "Γ", "distance_to_the_next_valence_band_eV": 0.0}, "structure": {"cell": {"a": 9.297, "b": 6.865, "c": 11.539, "beta": 102.57}, "sites": [["C", "4e", 0.0839, 0.2477, 0.4673], ["C", "4e", 0.1282, 0.5724, 0.8685], ["C", "4e", 0.1615, 0.0632, 0.4592], ["C", "4e", 0.2142, 0.7395, 0.877], ["C", "4e", 0.2781, 0.0321, 0.5554], ["C", "4e", 0.3293, 0.7296, 0.4752], ["C", "4e", 0.364, 0.6342, 0.0668], ["H", "4e", 0.037, 0.5485, 0.7936], ["H", "4e", 0.1098, 0.0213, 0.0903], ["H", "4e", 0.1916, 0.6525, 0.307], ["H", "4e", 0.3935, 0.5972, 0.4803], ["H", "4e", 0.4531, 0.6582, 0.1431], ["O", "4e", 0.0236, 0.6925, 0.6053], ["O", "4e", 0.2566, 0.1717, 0.7655], ["O", "4e", 0.4229, 0.1566, 0.1613], ["N", "4e", 0.1483, 0.1564, 0.0693], ["S", "4e", 0.2919, 0.229, 0.655]], "relaxed_in": "r²SCAN+rVV10", "starting_structure": "a measured one from the Crystallography Open Database"}, "ground_state": {"method": "r²SCAN+rVV10", "program": "dft", "energy_above_hull_meV_per_atom": 269, "magnetic_order": "none"}, "notes_on_the_results": {"notes": ["Electrons, whose edge lies at a point near k = (0.5, 0.33, 0): 5.40 mₑ along a, 26.2 along b and 100 normal to the ab plane, with a harmonic mean of 12.8. Their density-of-states mass, with all bands and valleys, is 13.7 mₑ. At the edge's own wavevector, the next band lies 0.01 eV higher. Among the states within 0.1 eV of the edge, that vertical distance falls to zero."], "on_the_method": {"known_error": "We have no test on crystals of molecules or on bands as narrow as its electrons' and holes', whose masses depend strongly on the functional, and whose real carriers often hop as small polarons."}}, "run_times": {"this_property": ["r²SCAN+rVV10 single point with band energies, 6 runs (68 atoms, 18 k-points): from 16 s (bands at 1 k-point) to 2.6 min (bands at 320 k-points) on 16 vCPUs (Intel Xeon), summing to 8.1 min.", "BoltzTraP2, band interpolation and Boltzmann transport (68 atoms, 12 bands, 226 irreducible k-points): 5 s on 4 vCPUs (AMD EPYC).", "Together these used 2.2 vCPU-hours."]}}